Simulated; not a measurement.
{"material": "amorphous Si₇₀C₁₃H₁₂N₅ at 2.350 g/cm³", "family": "covalent amorphous films", "design": {"base": "Si", "second": "C", "second_percent": 13, "third": "H", "third_percent": 12, "fourth": "N", "fourth_percent": 5, "packing": 99}, "nominal_atomic_percent": {"C": 13.0, "H": 12.0, "N": 5.0, "Si": 70.0}, "method": "One cell of this glass, which learned potentials quenched from the melt and DFT then relaxed. One cell's values scatter about the glass's. Springs hindered gas molecules from forming while it was hot, and where there is Si they also hinder any O from bonding to C or H. The density is an input. So fast a quench leaves far more dangling bonds than a real film has, and the composition may really crystallise or unmix. VASP then calculated the cells in r²SCAN+rVV10 at one k-point, without spin. A cell counts as relaxed if no force is over 0.15 eV/Å. A learned potential proposes how the ions follow a strain or a field, and directions in which it slides are pinned. That can leave one cell's modulus a fifth too high. The moduli are Voigt's averages, an upper bound. Neighbours are counted within 0.4 Å of the sum of their covalent radii but not across four-membered rings, and their means are over the atoms other than hydrogen. The mean bond length averages each kind of bond's median, and leaves out bonds to hydrogen. The formation energy is from the elements' crystals and molecules, whose runs had their own cutoff and k-meshes, with no correction. The electrons' responses are plain r²SCAN's. The spectrum is of independent electrons on a finer mesh, with the empty bands raised by HSE06's shift. The index is at 633 nm, from ε∞ in a finite field, with that spectrum's dispersion. A defect's absorption can pull a cell's index below √ε∞.", "check_against_measurements": {"summary": "Against measurements on deposited films, at their measured densities, this method's mean error, and its root-mean-square error in a change, were: Young's modulus 15% high and 31% (9 cases, and 4 with no value); index 31% high and 76% (10 cases, and 7 with no value); dielectric constant κ 4% low and 23% (13 cases, and 1 with no value). Over amorphous materials of all sorts, they were 1% high and 2% for 50 bond lengths, and 1% high and 13% for 53 coordination numbers. The index did no better than predicting no change. No formation energy or thermal conductivity was compared.", "properties": {"Young's modulus": {"bar": "missed, with an error in a change of 31%, against a bar of 22% and 143% for predicting no change", "least_change_taken_as_resolved": "37%"}, "dielectric constant κ": {"bar": "missed, with an error in a change of 23%, against a bar of 15% and 40% for predicting no change", "least_change_taken_as_resolved": "27%"}, "mean bond length": {"bar": "missed, with an error in a change of 2.7% among films, against a bar of 2% and 22% for predicting no change", "least_change_taken_as_resolved": "4%"}, "mean coordination number": {"bar": "missed, with an error in a change of 13% (15% among films), against a bar of 10% and 69% for predicting no change", "least_change_taken_as_resolved": "17%"}}, "failed": {"refractive index": "an error in a change of 76%, against a bar of 3.5% and 18% for predicting no change"}}, "atoms_in_the_cell": {"C": 14, "H": 13, "N": 5, "Si": 75}, "density_g_per_cm3": 2.35, "youngs_modulus_gpa": 121.522, "mean_coordination": 3.904, "mean_bond_length_angstrom": 2.176, "formation_energy_ev_per_atom": 0.142, "pressure_gpa": -0.85, "bulk_modulus_gpa": 79.541, "shear_modulus_gpa": 48.79, "failures": [], "structure_from_the_learned_potential": {"cubic_cell_side_angstrom": 11.855, "positions_angstrom": {"C": [[4.375, 11.305, 8.814], [9.125, 8.308, 7.917], [11.152, 10.201, 8.714], [9.236, 11.23, 1.273], [0.173, 1.03, 0.824], [11.596, 9.944, 11.477], [10.444, 5.781, 6.717], [2.161, 9.119, 9.475], [11.645, 7.182, 9.411], [8.549, 11.471, 7.81], [11.192, 1.198, 7.794], [0.075, 8.347, 6.575], [1.6, 11.097, 7.034], [1.359, 0.179, 9.869]], "H": [[4.164, 10.605, 1.603], [2.13, 11.045, 0.519], [4.318, 6.084, 0.411], [11.336, 9.203, 2.309], [10.688, 5.991, 1.844], [7.83, 7.188, 5.774], [5.823, 2.817, 3.804], [7.728, 9.584, 5.948], [9.324, 1.34, 5.729], [9.193, 6.058, 4.161], [3.949, 10.032, 11.319], [4.954, 3.484, 10.491], [1.969, 6.458, 0.501]], "N": [[10.682, 10.924, 5.899], [8.684, 9.982, 10.357], [10.23, 0.415, 10.499], [11.527, 11.401, 3.239], [9.934, 1.808, 2.767]], "Si": [[2.415, 10.952, 5.311], [3.79, 2.369, 0.941], [0.243, 9.018, 9.833], [2.473, 10.862, 8.821], [5.281, 5.688, 5.883], [1.238, 6.158, 8.729], [0.008, 4.312, 3.924], [8.818, 9.922, 2.699], [2.109, 7.854, 1.027], [6.274, 3.903, 9.877], [11.404, 0.095, 9.262], [10.686, 7.432, 7.665], [8.848, 5.057, 7.459], [0.821, 4.415, 11.681], [5.83, 1.308, 0.211], [7.46, 2.972, 11.656], [1.648, 1.664, 1.845], [5.081, 9.546, 2.116], [11.763, 8.671, 0.995], [9.297, 9.909, 8.694], [10.349, 3.421, 2.179], [4.078, 0.703, 5.587], [0.97, 2.327, 4.998], [2.945, 7.804, 8.318], [2.283, 8.754, 4.475], [1.134, 0.36, 3.763], [9.266, 1.952, 10.498], [7.676, 0.922, 8.891], [3.66, 7.843, 2.855], [7.2, 10.702, 6.774], [6.683, 10.715, 3.296], [3.261, 2.776, 4.864], [9.872, 0.39, 6.725], [5.269, 5.95, 9.366], [11.725, 8.244, 4.692], [3.211, 8.776, 11.036], [10.234, 6.908, 0.744], [3.732, 3.932, 2.805], [7.009, 4.022, 6.339], [9.829, 10.794, 11.394], [1.021, 1.073, 6.992], [8.223, 7.792, 1.664], [6.931, 9.866, 10.441], [6.215, 2.516, 8.003], [4.977, 5.897, 3.477], [10.665, 0.429, 2.026], [11.231, 2.618, 0.146], [7.47, 0.224, 1.584], [3.478, 4.402, 6.596], [1.473, 4.091, 2.103], [2.772, 3.43, 10.825], [4.188, 1.146, 7.908], [5.639, 9.842, 8.322], [5.457, 7.46, 7.607], [10.979, 5.852, 10.611], [8.131, 4.184, 1.687], [8.224, 2.082, 2.775], [10.646, 10.292, 4.26], [7.261, 5.991, 2.843], [6.382, 8.532, 0.41], [0.183, 4.832, 7.098], [11.819, 10.125, 6.998], [7.848, 7.245, 7.292], [2.022, 1.848, 9.247], [4.852, 7.092, 11.293], [6.282, 0.227, 5.151], [6.99, 2.398, 4.656], [3.219, 4.879, 9.0], [0.916, 11.494, 11.643], [9.867, 4.026, 9.421], [10.565, 6.091, 4.84], [11.685, 2.921, 8.399], [5.752, 0.003, 10.107], [1.715, 5.399, 5.481], [1.76, 7.569, 6.375]]}}, "structure_relaxed_by_dft": {"cubic_cell_side_angstrom": 11.855, "positions_angstrom": {"C": [[4.376, 11.289, 8.814], [9.146, 8.311, 7.86], [11.154, 10.188, 8.732], [9.201, 11.215, 1.273], [0.167, 1.029, 0.816], [11.576, 9.922, 11.506], [10.488, 5.747, 6.698], [2.141, 9.076, 9.539], [11.596, 7.167, 9.416], [8.552, 11.47, 7.812], [11.162, 1.197, 7.829], [0.104, 8.344, 6.609], [1.602, 11.106, 7.066], [1.368, 0.178, 9.898]], "H": [[4.193, 10.623, 1.606], [2.093, 10.993, 0.577], [4.318, 6.018, 0.321], [11.406, 9.159, 2.365], [10.713, 6.003, 1.898], [7.877, 7.186, 5.647], [5.785, 2.797, 3.816], [7.732, 9.601, 5.904], [9.318, 1.342, 5.724], [9.281, 6.196, 4.187], [3.974, 10.041, 11.349], [4.914, 3.609, 10.528], [2.005, 6.448, 0.553]], "N": [[10.707, 10.934, 5.917], [8.676, 9.919, 10.342], [10.187, 0.363, 10.503], [11.496, 11.427, 3.247], [9.902, 1.828, 2.702]], "Si": [[2.397, 10.962, 5.318], [3.774, 2.38, 0.927], [0.211, 9.005, 9.862], [2.471, 10.833, 8.844], [5.332, 5.697, 5.865], [1.158, 6.159, 8.696], [11.813, 4.286, 3.849], [8.811, 9.94, 2.742], [2.133, 7.851, 1.054], [6.255, 3.928, 9.873], [11.4, 0.071, 9.286], [10.69, 7.424, 7.66], [8.833, 5.093, 7.441], [0.801, 4.384, 11.69], [5.801, 1.316, 0.187], [7.45, 2.969, 11.62], [1.65, 1.677, 1.834], [5.098, 9.553, 2.13], [11.782, 8.657, 1.021], [9.307, 9.894, 8.674], [10.341, 3.436, 2.097], [4.066, 0.712, 5.558], [0.927, 2.342, 5.008], [2.945, 7.708, 8.449], [2.302, 8.724, 4.576], [1.12, 0.376, 3.757], [9.29, 1.942, 10.526], [7.685, 0.909, 8.928], [3.655, 7.882, 2.897], [7.208, 10.697, 6.773], [6.679, 10.739, 3.3], [3.224, 2.798, 4.892], [9.867, 0.395, 6.734], [5.388, 6.016, 9.323], [11.764, 8.25, 4.717], [3.226, 8.788, 11.076], [10.262, 6.888, 0.771], [3.727, 3.919, 2.815], [7.021, 4.01, 6.333], [9.805, 10.745, 11.399], [0.998, 1.085, 7.019], [8.292, 7.841, 1.691], [6.929, 9.809, 10.42], [6.218, 2.516, 8.017], [4.907, 5.905, 3.471], [10.645, 0.433, 2.001], [11.228, 2.591, 0.053], [7.434, 0.244, 1.568], [3.509, 4.468, 6.593], [1.497, 4.095, 2.11], [2.794, 3.514, 10.783], [4.21, 1.129, 7.875], [5.662, 9.799, 8.284], [5.583, 7.478, 7.539], [10.939, 5.824, 10.625], [8.122, 4.182, 1.648], [8.192, 2.085, 2.771], [10.662, 10.296, 4.281], [7.083, 6.035, 2.561], [6.399, 8.502, 0.445], [0.204, 4.736, 7.071], [11.829, 10.123, 7.024], [7.878, 7.27, 7.178], [2.01, 1.869, 9.251], [4.863, 7.084, 11.271], [6.27, 0.214, 5.166], [6.964, 2.379, 4.659], [3.309, 5.023, 8.985], [0.908, 11.478, 11.66], [9.76, 4.059, 9.433], [10.637, 6.1, 4.823], [11.62, 2.912, 8.465], [5.77, 11.808, 10.123], [1.728, 5.411, 5.482], [1.781, 7.537, 6.489]]}}, "run_times": ["melt and quenches on learned NEPs in LAMMPS, and an anneal on PET-MAD-S 1.6, 6 runs (107 to 112 atoms): 2,361 to 6,845 s each on 4 vCPUs (AMD EPYC, Intel Xeon).", "r²SCAN+rVV10 relaxation in VASP, 6 runs (107 to 112 atoms): 391 to 714 s each on 16 vCPUs (AMD EPYC, Intel Xeon).", "r²SCAN response to a field in VASP, 4 runs (107 atoms): 879 to 3,147 s each on 16 vCPUs (AMD EPYC, Intel Xeon).", "r²SCAN+rVV10 force constants in VASP, 4 runs (107 atoms): 812 to 1,163 s each on 16 vCPUs (AMD EPYC).", "r²SCAN+rVV10 elastic constants in VASP, 6 runs (107 to 112 atoms): 846 to 1,286 s each on 16 vCPUs (AMD EPYC, Intel Xeon).", "HSE06 levels in VASP, 4 runs (107 atoms): 126 to 250 s each on 16 vCPUs (AMD EPYC, Intel Xeon).", "r²SCAN optical spectrum in VASP, 4 runs (107 atoms): 522 to 791 s each on 16 vCPUs (AMD EPYC, Intel Xeon)."]}